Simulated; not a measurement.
{"material": "amorphous Si₆₈Mg₃₂ oxynitride with 48% N", "family": "silicate glasses and oxynitrides", "design": {"base": "Si", "second": "Mg", "second_percent": 32, "third": null, "third_percent": 0, "fourth": null, "fourth_percent": 0, "nitrogen": 48}, "nominal_atomic_percent": {"Mg": 13.59, "N": 27.62, "O": 29.92, "Si": 28.88}, "method": "One cell of this glass, which learned potentials quenched from the melt and DFT then relaxed. One cell's values scatter about the glass's. Springs kept the hot anions from pairing. So fast a quench leaves more disorder than a real glass has, and the composition may really crystallise or unmix. VASP then calculated the cells in r²SCAN+rVV10 at one k-point, without spin. A cell counts as relaxed if no force is over 0.15 eV/Å. A learned potential proposes how the ions follow a strain or a field, and directions in which it slides are pinned. That can leave one cell's modulus a fifth too high. The moduli are Voigt's averages, an upper bound. Neighbours are counted within 1.32 times the cation's usual distance to its three nearest anions, and their means are over the cations. The mean bond length averages each kind of bond's median. The formation energy is from the elements' crystals and molecules, whose runs had their own cutoff and k-meshes, with no correction. The electrons' responses are plain r²SCAN's. The spectrum is of independent electrons on a finer mesh, with the empty bands raised by HSE06's shift. Tauc's line is fitted where α is 30,000 to 200,000 per cm, and no gap is given where it ends well below the cells' lowest transitions. The index is at 633 nm, from ε∞ in a finite field, with that spectrum's dispersion.", "check_against_measurements": {"summary": "Against measurements on dense films and bulk glasses of oxides and oxynitrides, this method's mean error, and its root-mean-square error in a change, were: density 1% low and 5% (45 cases); Young's modulus 18% low and 21% (29 cases); index 1% high and 3% (34 cases); dielectric constant κ 3% low and 37% (76 cases); Tauc gap 13% low and 23% (31 cases, and 1 with no value). Over amorphous materials of all sorts, they were 1% high and 2% for 50 bond lengths, and 1% high and 13% for 53 coordination numbers. No formation energy or thermal conductivity was compared.", "properties": {"density": {"bar": "met", "least_change_taken_as_resolved": "12%"}, "Young's modulus": {"bar": "missed, with an error in a change of 21% (23% among films), against a bar of 11% and 64% for predicting no change", "least_change_taken_as_resolved": "26%"}, "refractive index": {"bar": "missed, with an error in a change of 4.1% among films, against a bar of 3.5% and 19% for predicting no change", "least_change_taken_as_resolved": "7%"}, "dielectric constant κ": {"bar": "missed, with an error in a change of 37% (45% among films), against a bar of 15% and 90% for predicting no change", "least_change_taken_as_resolved": "45%"}, "Tauc gap": {"bar": "missed, with an error in a change of 23%, against a bar of 9% and 39% for predicting no change", "least_change_taken_as_resolved": "26%"}, "mean bond length": {"bar": "missed, with an error in a change of 2.7% among films, against a bar of 2% and 22% for predicting no change", "least_change_taken_as_resolved": "4%"}, "mean coordination number": {"bar": "missed, with an error in a change of 13% (15% among films), against a bar of 10% and 69% for predicting no change", "least_change_taken_as_resolved": "17%"}}}, "atoms_in_the_cell": {"Mg": 14, "N": 28, "O": 30, "Si": 29}, "density_g_per_cm3": 2.925, "youngs_modulus_gpa": 155.284, "mean_coordination": 4.442, "mean_bond_length_angstrom": 1.872, "formation_energy_ev_per_atom": -2.02, "static_dielectric_constant": 8.362, "refractive_index": 1.806, "tauc_gap_ev": 5.085, "bulk_modulus_gpa": 97.88, "shear_modulus_gpa": 62.838, "electronic_dielectric_constant": 3.191, "hse06_gap_between_levels_at_gamma_ev": 3.99, "failures": [], "structure_from_the_learned_potential": {"cubic_cell_side_angstrom": 10.509, "positions_angstrom": {"Mg": [[9.725, 7.621, 2.962], [10.061, 2.773, 8.58], [5.587, 9.73, 7.379], [8.698, 8.268, 0.121], [5.665, 2.418, 4.184], [4.256, 2.431, 0.864], [0.747, 9.394, 9.719], [4.758, 3.869, 6.427], [2.372, 0.262, 7.759], [6.838, 6.406, 7.716], [6.959, 0.231, 2.933], [9.22, 8.927, 7.323], [9.321, 2.019, 3.779], [7.561, 3.669, 9.445]], "N": [[8.364, 6.634, 1.515], [4.616, 0.348, 3.92], [7.545, 10.497, 7.423], [0.316, 7.361, 10.003], [2.578, 2.488, 10.364], [8.273, 7.581, 5.872], [3.779, 4.01, 8.13], [0.111, 2.96, 5.121], [2.547, 6.544, 8.508], [5.001, 8.699, 9.166], [1.908, 0.619, 5.351], [5.603, 3.548, 10.327], [8.77, 1.2, 1.897], [0.074, 6.804, 7.288], [8.044, 3.73, 1.11], [3.324, 6.999, 4.244], [0.777, 8.521, 4.392], [6.766, 3.995, 5.074], [6.491, 4.214, 7.839], [2.181, 4.905, 5.98], [1.846, 4.637, 3.501], [6.537, 6.714, 3.77], [1.847, 5.11, 0.537], [10.478, 2.872, 0.134], [9.893, 0.361, 5.816], [8.327, 1.812, 9.584], [9.154, 5.113, 9.656], [5.201, 6.085, 6.127]], "O": [[5.25, 10.086, 1.396], [3.157, 0.898, 1.646], [8.373, 7.436, 8.695], [0.728, 0.285, 0.782], [7.622, 9.106, 3.696], [8.67, 5.092, 6.782], [1.153, 4.232, 8.616], [8.424, 2.5, 6.811], [3.146, 7.429, 0.175], [0.205, 0.445, 3.331], [4.061, 0.178, 6.76], [1.267, 6.987, 2.388], [0.941, 1.75, 7.611], [7.173, 9.812, 10.195], [1.171, 9.128, 7.746], [10.185, 4.925, 2.02], [10.22, 5.703, 4.778], [9.438, 9.827, 9.192], [4.14, 2.378, 5.426], [7.541, 1.261, 4.702], [2.921, 9.06, 2.63], [5.217, 6.074, 9.208], [4.516, 4.635, 4.092], [9.615, 9.079, 1.667], [6.07, 7.778, 1.063], [2.48, 10.38, 9.666], [5.607, 8.559, 5.584], [3.079, 7.993, 6.554], [5.762, 2.586, 2.239], [5.938, 5.265, 1.82]], "Si": [[5.759, 9.087, 0.141], [9.757, 6.518, 8.915], [8.248, 0.941, 6.164], [0.822, 4.441, 4.911], [2.096, 7.949, 3.484], [6.76, 6.653, 2.042], [9.0, 5.169, 0.873], [8.986, 2.306, 0.61], [1.662, 7.646, 7.374], [1.388, 3.622, 10.251], [4.311, 7.447, 5.62], [10.048, 0.08, 1.885], [2.167, 0.952, 0.302], [3.078, 5.313, 4.462], [8.087, 0.236, 9.085], [0.652, 1.65, 6.036], [1.802, 6.595, 10.194], [7.07, 8.045, 4.748], [1.219, 5.347, 2.105], [7.558, 3.897, 6.552], [2.426, 4.829, 7.729], [3.685, 0.828, 5.301], [6.361, 3.792, 1.311], [5.15, 4.387, 8.954], [9.435, 6.365, 6.058], [4.099, 7.277, 9.342], [3.979, 10.276, 2.502], [0.611, 10.139, 4.717], [5.901, 5.408, 4.685]]}}, "structure_relaxed_by_dft": {"cubic_cell_side_angstrom": 10.478, "positions_angstrom": {"Mg": [[9.731, 7.522, 2.943], [10.031, 2.781, 8.564], [5.588, 9.691, 7.351], [8.684, 8.25, 0.11], [5.639, 2.414, 4.196], [4.273, 2.356, 0.88], [0.747, 9.348, 9.697], [4.757, 3.868, 6.42], [2.37, 0.255, 7.752], [6.781, 6.354, 7.76], [6.916, 0.342, 2.845], [9.219, 8.939, 7.287], [9.301, 1.996, 3.78], [7.528, 3.633, 9.435]], "N": [[8.311, 6.621, 1.472], [4.598, 0.356, 3.924], [7.527, 0.005, 7.415], [0.285, 7.315, 9.961], [2.612, 2.458, 10.301], [8.362, 7.698, 5.713], [3.749, 3.988, 8.105], [0.108, 2.949, 5.114], [2.535, 6.522, 8.476], [5.0, 8.652, 9.122], [1.909, 0.606, 5.364], [5.583, 3.498, 10.32], [8.754, 1.185, 1.903], [0.079, 6.759, 7.241], [8.037, 3.709, 1.112], [3.34, 6.974, 4.23], [0.793, 8.468, 4.41], [6.739, 3.973, 5.067], [6.457, 4.175, 7.836], [2.166, 4.901, 5.955], [1.847, 4.602, 3.482], [6.529, 6.711, 3.758], [1.882, 5.084, 0.524], [0.001, 2.865, 0.152], [9.869, 0.362, 5.821], [8.326, 1.798, 9.571], [9.103, 5.08, 9.59], [5.21, 6.071, 6.119]], "O": [[5.182, 10.102, 1.358], [3.09, 0.916, 1.695], [8.334, 7.42, 8.624], [0.707, 0.267, 0.772], [7.468, 9.154, 3.577], [8.532, 5.206, 6.731], [1.136, 4.227, 8.595], [8.429, 2.529, 6.814], [3.112, 7.425, 0.174], [0.214, 0.419, 3.338], [4.073, 0.195, 6.768], [1.29, 6.961, 2.373], [0.94, 1.746, 7.616], [7.147, 9.783, 10.198], [1.15, 9.096, 7.718], [10.161, 4.958, 1.99], [10.171, 5.675, 4.731], [9.404, 9.773, 9.186], [4.108, 2.391, 5.43], [7.527, 1.277, 4.701], [2.908, 9.028, 2.616], [5.179, 6.025, 9.216], [4.52, 4.621, 4.07], [9.611, 9.01, 1.684], [5.974, 7.762, 1.091], [2.482, 10.32, 9.66], [5.614, 8.539, 5.581], [3.09, 7.98, 6.544], [5.805, 2.507, 2.246], [5.932, 5.224, 1.829]], "Si": [[5.716, 9.066, 0.146], [9.711, 6.486, 8.847], [8.231, 0.959, 6.163], [0.816, 4.424, 4.888], [2.103, 7.918, 3.485], [6.721, 6.641, 2.033], [8.966, 5.161, 0.844], [8.992, 2.293, 0.623], [1.65, 7.616, 7.327], [1.422, 3.594, 10.213], [4.321, 7.429, 5.607], [10.017, 0.05, 1.899], [2.146, 0.945, 0.309], [3.076, 5.286, 4.44], [8.063, 0.227, 9.074], [0.656, 1.644, 6.038], [1.777, 6.57, 10.159], [7.06, 8.085, 4.679], [1.242, 5.321, 2.083], [7.529, 3.906, 6.543], [2.406, 4.814, 7.699], [3.677, 0.833, 5.306], [6.358, 3.753, 1.323], [5.111, 4.337, 8.949], [9.404, 6.406, 5.988], [4.076, 7.249, 9.319], [3.945, 10.26, 2.515], [0.618, 10.089, 4.728], [5.904, 5.398, 4.668]]}}, "run_times": ["melt and quench on the learned potential PET-MAD-S 1.6 (with VASP's single points, to correct its pressure), 6 runs (101 to 102 atoms): 9,285 to 9,705 s each on 4 vCPUs (AMD EPYC).", "r²SCAN+rVV10 relaxation in VASP, 6 runs (101 to 102 atoms): 231 to 382 s each on 16 vCPUs (AMD EPYC).", "r²SCAN response to a field in VASP, 4 runs (101 to 102 atoms): 354 to 808 s each on 16 vCPUs (AMD EPYC, Intel Xeon).", "r²SCAN+rVV10 force constants in VASP, 4 runs (101 to 102 atoms): 341 to 593 s each on 16 vCPUs (AMD EPYC, Intel Xeon).", "r²SCAN+rVV10 elastic constants in VASP, 6 runs (101 to 102 atoms): 621 to 1,168 s each on 16 vCPUs (AMD EPYC, Intel Xeon).", "HSE06 levels in VASP, 4 runs (101 to 102 atoms): 128 to 556 s each on 16 vCPUs (AMD EPYC).", "r²SCAN optical spectrum in VASP, 4 runs (101 to 102 atoms): 387 to 975 s each on 16 vCPUs (AMD EPYC)."]}